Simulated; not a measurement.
{"formula": "Ir2ZnSi", "space_group": "Fm-3m", "property": "Bader charges", "method": {"name": "r²SCAN, with Bader's analysis of the density", "program": "our DFT code", "known_error": "In our tests on over 100 crystals, our DFT code's and VASP's mean charges of an element differed by 0.01 e in the median, and by about 0.3 e at most, in perchlorates, where our DFT code's match a calculation with all the electrons."}, "notes": ["A Bader charge is not an oxidation state: in a salt it's usually smaller, and in an alloy it also counts how the atoms share the space.", "Our own script averages the atoms' charges, and gives any maximum of the density on a bond between two like atoms of a non-metal or metalloid to those atoms.", "Electrons between the atoms, as in an electride, count as an atom's unless the density has a maximum there.", "The values leave out spin–orbit coupling."], "caution": "The crystal's structure or ground state is in some doubt; see the notes after the results.", "structure": {"cell": {"a": 5.939}, "sites": [["Ir", "8c", 0.25, 0.25, 0.25], ["Zn", "4a", 0, 0, 0], ["Si", "4b", 0.5, 0.5, 0.5]], "relaxed_in": "r²SCAN", "starting_structure": "a calculated one from the Alexandria database"}, "values": {"mean_charges_e": {"Ir": -0.92, "Zn": 0.68, "Si": 1.16}, "mean_basin_volumes_Å3": {"Ir": 17.3, "Zn": 8.8, "Si": 9.0}}, "ground_state": {"method": "r²SCAN", "program": "our DFT code", "energy_above_hull_meV_per_atom": 103, "magnetic_order": "none"}, "notes_on_the_results": {"notes": ["The remaining notes are on the crystal's structure and ground state.", "Another structure of this formula, one from Alexandria in space group P4/mmm, lies 58 meV per atom below the crystal."]}, "run_times": {"this_property": ["Our DFT code, r²SCAN single point with Bader charges (4 atoms, 16×16×16 k-mesh): 15 s on 4 vCPUs (Intel Xeon)."]}}